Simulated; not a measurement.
{"series": "Core levels after a step on bare anatase TiO₂(101): HfCl₄ loses one Cl after another, the first as it arrives from the gas", "what_changes": "the number of ligands already lost", "about": "These values are gathered from the members' own records, and the series may have further members that aren't given here. A pair of members is compared in the methods that have both. The methods disagree on it if two put it in opposite orders, each by more than any stated margin, and it's otherwise too close to tell if one is within that margin. Signs are counted likewise. A percentage is null where the mean size is within the margin. Agreement between methods doesn't show that they're right.", "quantities": [{"quantity": "Hf 4f7/2 binding energy from the clean face's vacuum level, in eV", "methods_and_checks": ["Plane-wave PAW DFT in VASP 6.6.1, as the difference of total energies with and without a core hole, corrected on a surface for the hole's periodic images. Each functional takes the same structure, which r²SCAN+rVV10 in our DFT code relaxed, mostly from a learned potential's proposal. Each element's binding energies are tied to one measured line, so the functionals' agreement on their size shows little, and it's their changes between members that test them. The runs have a frozen core, and on our test molecules r²SCAN's 2p shifts of Al, Si, P and S were on average 6 to 7% larger than all-electron PySCF's, by up to 0.6 eV, and some metals' were off by as large a share or more. A small shift whose initial- and final-state parts nearly cancel can be off by a larger one. A member with unlike atoms of an element gives the sort that its note names. Unless the quantity names an element, that atom can be of another element from one member to the next, as the one that binds comes first. Outside metals each face has its own zero, its vacuum level, so a change of binding energy between faces includes that of their potentials, and spectra wouldn't show it as it stands. Members can differ in their site and coverage, and their own records have the known errors."], "members": [{"member": "0", "note": "4f7/2 of Hf in Cl3Hf, bonded to 3 Cl, and to 3 O of the surface; its sort is unchecked against measurements", "r²SCAN": 22.49, "HSE06": 22.53, "PBEsol": 22.07}, {"member": "1", "note": "4f7/2 of Hf in Cl2Hf, bonded to 2 Cl, and to 4 O of the surface; its sort is unchecked against measurements", "r²SCAN": 22.25, "HSE06": 22.28, "PBEsol": 21.86}], "agreement": {"margin": 0.1, "all methods": {"on_each_member's_sign": {"agree": 2, "disagree": 0}, "on_each_pair's_order": {"agree": 1, "disagree": 0}}, "HSE06 against r²SCAN": {"on_each_member's_sign": {"agree": 2, "disagree": 0}, "on_each_pair's_order": {"agree": 1, "disagree": 0}, "mean_difference": 0.035, "mean_absolute_difference_as_percent_of_the_mean_size": 0.2, "mean_absolute_difference_in_changes_between_members_as_percent_of_their_mean_size": 4.2}, "PBEsol against r²SCAN": {"on_each_member's_sign": {"agree": 2, "disagree": 0}, "on_each_pair's_order": {"agree": 1, "disagree": 0}, "mean_difference": -0.405, "mean_absolute_difference_as_percent_of_the_mean_size": 1.8, "mean_absolute_difference_in_changes_between_members_as_percent_of_their_mean_size": 12.5}}}, {"quantity": "Cl 2p3/2 binding energy from the clean face's vacuum level, in eV", "methods_and_checks": ["Plane-wave PAW DFT in VASP 6.6.1, as the difference of total energies with and without a core hole, corrected on a surface for the hole's periodic images. Each functional takes the same structure, which r²SCAN+rVV10 in our DFT code relaxed, mostly from a learned potential's proposal. Each element's binding energies are tied to one measured line, so the functionals' agreement on their size shows little, and it's their changes between members that test them. The runs have a frozen core, and on our test molecules r²SCAN's 2p shifts of Al, Si, P and S were on average 6 to 7% larger than all-electron PySCF's, by up to 0.6 eV, and some metals' were off by as large a share or more. A small shift whose initial- and final-state parts nearly cancel can be off by a larger one. A member with unlike atoms of an element gives the sort that its note names. Unless the quantity names an element, that atom can be of another element from one member to the next, as the one that binds comes first. Outside metals each face has its own zero, its vacuum level, so a change of binding energy between faces includes that of their potentials, and spectra wouldn't show it as it stands. Members can differ in their site and coverage, and their own records have the known errors."], "members": [{"member": "0", "note": "2p3/2 of Cl, bonded to Ti of the surface; its sort is unchecked against measurements", "r²SCAN": 203.16, "HSE06": 203.19, "PBEsol": 203.23}, {"member": "1", "note": "2p3/2 of Cl, bonded to Ti of the surface; its sort is unchecked against measurements", "r²SCAN": 203.06, "HSE06": 203.07, "PBEsol": 203.15}], "agreement": {"margin": 0.1, "all methods": {"on_each_member's_sign": {"agree": 2, "disagree": 0}, "on_each_pair's_order": {"agree": 0, "disagree": 0, "too_close_to_tell": 1}}, "HSE06 against r²SCAN": {"on_each_member's_sign": {"agree": 2, "disagree": 0}, "on_each_pair's_order": {"agree": 0, "disagree": 0, "too_close_to_tell": 1}, "mean_difference": 0.02, "mean_absolute_difference_as_percent_of_the_mean_size": 0.0, "mean_absolute_difference_in_changes_between_members_as_percent_of_their_mean_size": null}, "PBEsol against r²SCAN": {"on_each_member's_sign": {"agree": 2, "disagree": 0}, "on_each_pair's_order": {"agree": 0, "disagree": 0, "too_close_to_tell": 1}, "mean_difference": 0.08, "mean_absolute_difference_as_percent_of_the_mean_size": 0.0, "mean_absolute_difference_in_changes_between_members_as_percent_of_their_mean_size": null}}}, {"quantity": "shift from the substrate's own line, of a surface atom that the species has changed, in eV", "methods_and_checks": ["Plane-wave PAW DFT in VASP 6.6.1, as the difference of total energies with and without a core hole, corrected on a surface for the hole's periodic images. Each functional takes the same structure, which r²SCAN+rVV10 in our DFT code relaxed, mostly from a learned potential's proposal. Each element's binding energies are tied to one measured line, so the functionals' agreement on their size shows little, and it's their changes between members that test them. The runs have a frozen core, and on our test molecules r²SCAN's 2p shifts of Al, Si, P and S were on average 6 to 7% larger than all-electron PySCF's, by up to 0.6 eV, and some metals' were off by as large a share or more. A small shift whose initial- and final-state parts nearly cancel can be off by a larger one. A member with unlike atoms of an element gives the sort that its note names. Unless the quantity names an element, that atom can be of another element from one member to the next, as the one that binds comes first. Outside metals each face has its own zero, its vacuum level, so a change of binding energy between faces includes that of their potentials, and spectra wouldn't show it as it stands. Members can differ in their site and coverage, and their own records have the known errors."], "members": [{"member": "0", "note": "1s of surface O bonded to 2 Ti, and to Hf of the species; its sort is unchecked against measurements", "r²SCAN": 0.21, "HSE06": 0.24, "PBEsol": 0.21}, {"member": "1", "note": "1s of surface O bonded to 2 Ti, and to Hf of the species; its sort is unchecked against measurements", "r²SCAN": 0.48, "HSE06": 0.5, "PBEsol": 0.47}], "agreement": {"margin": 0.1, "all methods": {"on_each_member's_sign": {"agree": 2, "disagree": 0}, "on_each_pair's_order": {"agree": 1, "disagree": 0}}, "HSE06 against r²SCAN": {"on_each_member's_sign": {"agree": 2, "disagree": 0}, "on_each_pair's_order": {"agree": 1, "disagree": 0}, "mean_difference": 0.025, "mean_absolute_difference_as_percent_of_the_mean_size": 7.2, "mean_absolute_difference_in_changes_between_members_as_percent_of_their_mean_size": 3.7}, "PBEsol against r²SCAN": {"on_each_member's_sign": {"agree": 2, "disagree": 0}, "on_each_pair's_order": {"agree": 1, "disagree": 0}, "mean_difference": -0.005, "mean_absolute_difference_as_percent_of_the_mean_size": 1.4, "mean_absolute_difference_in_changes_between_members_as_percent_of_their_mean_size": 3.7}}}]}